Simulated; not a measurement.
{"formula": "YTaO4", "space_group": "I4_1/a", "property": "spin–orbit splittings at the band edges", "method": {"name": "r²SCAN with spin–orbit coupling", "program": "dft", "known_error": "In our tests on 11 semiconductors with no atom heavier than tellurium, r²SCAN's split-off energies were typically 5% under the measured ones (in Carrier and Wei, arXiv:cond-mat/0403409), while its gaps are usually too narrow, and its spin splittings have had only one test against measurement (Sakano et al., arXiv:1205.3005)."}, "notes": ["The bands, and so the gap, were made self-consistent with spin–orbit coupling, with no atom moved.", "The crystal has an inversion, which with time reversal keeps every level twofold, so no band's spins are split.", "Coordinates of k are in the reciprocal axes of the conventional cell.", "The remaining notes are on the crystal's structure and ground state.", "In a wide-gap oxide of Ti, V, Nb, Ta, Mo or W, the gap in r²SCAN is typically 0 to 15% below the measured edge of absorption, by our tests."], "caution": "The crystal's structure or ground state is in some doubt; see the notes after the results.", "values": {"r²SCAN_gap_without_the_coupling_eV": 4.97, "r²SCAN_gap_with_the_coupling_eV": 4.95, "valence_top_at": "zone-boundary point k = (0, 0, 1)", "conduction_bottom_at": "near k = (0.42, 0.54, 0.04)", "valence_spin_splitting_meV": 0, "valence_spin_splitting_coefficient_α_eV_Å": 0, "conduction_spin_splitting_meV": 0, "conduction_spin_splitting_coefficient_α_eV_Å": 0}, "measured": ["Measured on YTaO4 (phase not stated): optical gap 5.0 eV (luminescence excitation spectrum).", "Measured on YTaO4 (phase not stated): optical gap 5.1 eV (absorbance spectrum).", "Measured on YTaO4 (phase not stated): optical gap 5.1 eV (undoped, absorption and luminescence spectra)."], "structure": {"origin_choice": 2, "cell": {"a": 5.198, "c": 10.96}, "sites": [["Y", "4a", 0, 0.25, 0.125], ["Ta", "4b", 0, 0.25, 0.625], ["O", "16f", 0.1793, 0.0015, 0.7156]], "relaxed_in": "r²SCAN", "starting_structure": "a guess, made by putting other elements into another crystal's structure, and relaxing or resizing it with learned potentials"}, "ground_state": {"method": "r²SCAN", "program": "dft", "energy_above_hull_meV_per_atom": 15, "magnetic_order": "none"}, "notes_on_the_results": {"notes": ["Without the coupling, neither edge is a threefold level that lies clear of the other bands, so no split-off energy is given.", "The remaining notes are on the crystal's structure and ground state.", "The crystal lies 15 meV per atom above another structure of this formula, a measured one (COD 1535553) in space group P2/c."]}, "run_times": {"this_property": ["r²SCAN+SOC single point with band energies (12 atoms, 75 k-points, with a search for the band edges over many further k-points): 9 s on 16 vCPUs (AMD EPYC)."]}}